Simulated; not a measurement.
{"series": "The ions of MnOBrₙ, in the gas", "what_changes": "the number of Br ligands, n", "about": "These values are gathered from the members' own records, and the series may have further members that aren't given here. A pair of members is compared in the methods that have both. The methods disagree on it if two put it in opposite orders, each by more than any stated margin, and it's otherwise too close to tell if one is within that margin. Signs are counted likewise. A percentage is null where the mean size is within the margin. Agreement between methods doesn't show that they're right.", "quantities": [{"quantity": "the vertical ionisation energy, in eV", "methods_and_checks": ["Single points in PySCF, in a triple-zeta basis with diffuse functions (quadruple zeta for CCSD(T)), on ωB97X-D3(BJ) structures, with a shared spin–orbit shift and, unless the value is vertical, zero-point energy. A member may never have been made. The check that follows covers only the members that are marked as within it. On 24 measured vertical ionisation energies of transition metals' compounds (d⁰ and d¹⁰ halides and oxides, metallocenes and two carbonyls), ωB97M-V is off by a mean of 0.22 eV (2.3%), which passes the limit of 5% that was set beforehand, as do its trends."], "members": [{"member": "MnO", "note": "It's within the check. In ωB97M-V, MnO⁺ at the neutral's structure is a mixture of spins (⟨S²⟩ is 6.64, against 6.00 for a pure quintet), and no energy is corrected for that.", "ωB97M-V": 8.66, "PBE0-D3(BJ)": 8.78, "r²SCAN-D4": 9.0, "B2GP-PLYP-D3(BJ)": 8.59, "CCSD(T)": 8.8}, {"member": "MnOBr", "note": "In ωB97M-V, MnOBr⁺ at the neutral's structure is a mixture of spins (⟨S²⟩ is 5.26, against 3.75 for a pure quartet), and no energy is corrected for that. In ωB97M-V, MnOBr is a mixture of spins (⟨S²⟩ is 6.79, against 6.00 for a pure quintet), and no energy is corrected for that.", "ωB97M-V": 10.36, "PBE0-D3(BJ)": 10.04, "r²SCAN-D4": 9.74, "B2GP-PLYP-D3(BJ)": 10.43, "CCSD(T)": 10.35}, {"member": "MnOBr2", "note": "In ωB97M-V, MnOBr2⁺ at the neutral's structure is a mixture of spins (⟨S²⟩ is 2.51, against 2.00 for a pure triplet), and no energy is corrected for that. In B2GP-PLYP-D3(BJ), MnOBr2⁺ at the neutral's structure slid away from the electronic state that it started in. Its own record has more doubts.", "ωB97M-V": 10.68, "PBE0-D3(BJ)": 10.37, "r²SCAN-D4": 9.83, "B2GP-PLYP-D3(BJ)": 11.01, "CCSD(T)": 10.41}], "agreement": {"margin": 0.05, "all methods": {"on_each_member's_sign": {"agree": 3, "disagree": 0}, "on_each_pair's_order": {"agree": 3, "disagree": 0}}, "PBE0-D3(BJ) against ωB97M-V": {"on_each_member's_sign": {"agree": 3, "disagree": 0}, "on_each_pair's_order": {"agree": 3, "disagree": 0}, "mean_difference": -0.17, "mean_absolute_difference_as_percent_of_the_mean_size": 2.5, "mean_absolute_difference_in_changes_between_members_as_percent_of_their_mean_size": 21.8}, "r²SCAN-D4 against ωB97M-V": {"on_each_member's_sign": {"agree": 3, "disagree": 0}, "on_each_pair's_order": {"agree": 3, "disagree": 0}, "mean_difference": -0.377, "mean_absolute_difference_as_percent_of_the_mean_size": 6.1, "mean_absolute_difference_in_changes_between_members_as_percent_of_their_mean_size": 58.9}, "B2GP-PLYP-D3(BJ) against ωB97M-V": {"on_each_member's_sign": {"agree": 3, "disagree": 0}, "on_each_pair's_order": {"agree": 3, "disagree": 0}, "mean_difference": 0.11, "mean_absolute_difference_as_percent_of_the_mean_size": 1.6, "mean_absolute_difference_in_changes_between_members_as_percent_of_their_mean_size": 19.8}, "CCSD(T) against ωB97M-V": {"on_each_member's_sign": {"agree": 3, "disagree": 0}, "on_each_pair's_order": {"agree": 3, "disagree": 0}, "mean_difference": -0.0467, "mean_absolute_difference_as_percent_of_the_mean_size": 1.4, "mean_absolute_difference_in_changes_between_members_as_percent_of_their_mean_size": 20.3}}}, {"quantity": "the adiabatic ionisation energy, in eV", "methods_and_checks": ["Single points in PySCF, in a triple-zeta basis with diffuse functions (quadruple zeta for CCSD(T)), on ωB97X-D3(BJ) structures, with a shared spin–orbit shift and, unless the value is vertical, zero-point energy. A member may never have been made. Each ion has the lowest form that any start reached. Other isomers weren't searched for, and may lie lower. The check that follows covers only the members that are marked as within it. On 23 measured adiabatic ionisation energies of transition metals' compounds (small oxides, carbonyls, Cp compounds and three monofluorides), ωB97M-V is off by a mean of 0.22 eV (2.9%), which passes the limit of 5% that was set beforehand, as do its trends."], "members": [{"member": "MnO", "note": "In ωB97M-V, MnO⁺ is a mixture of spins (⟨S²⟩ is 6.81, against 6.00 for a pure quintet), and no energy is corrected for that.", "ωB97M-V": 8.49, "PBE0-D3(BJ)": 8.63, "r²SCAN-D4": 8.96, "B2GP-PLYP-D3(BJ)": 8.33, "CCSD(T)": 8.66}, {"member": "MnOBr", "note": "MnOBr⁺ has 1 new O–Br contact at a bonding distance (1.83 Å). So this value isn't comparable with an intact ion's. In ωB97M-V, MnOBr is a mixture of spins (⟨S²⟩ is 6.79, against 6.00 for a pure quintet), and no energy is corrected for that.", "ωB97M-V": 9.49, "PBE0-D3(BJ)": 9.55, "r²SCAN-D4": 9.72, "B2GP-PLYP-D3(BJ)": 9.42, "CCSD(T)": 9.5}, {"member": "MnOBr2", "note": "MnOBr2⁺ has 1 new O–Br contact at a bonding distance (1.80 Å). So this value isn't comparable with an intact ion's. In r²SCAN-D4 the adiabatic ionisation energy is above the vertical one, by up to 0.27 eV in electronic energy, which a method's own lowest structures and states couldn't give. These are single points on ωB97X-D3(BJ)'s, so at least one of the two values is poor there. In the reference determinant of CCSD(T), MnOBr2 is a mixture of spins (⟨S²⟩ is 4.36, against 3.75 for a pure quartet), which makes CCSD(T) and B2GP-PLYP-D3(BJ) less sure. Its own record has more doubts.", "ωB97M-V": 9.69, "PBE0-D3(BJ)": 9.68, "r²SCAN-D4": 10.11, "B2GP-PLYP-D3(BJ)": 9.37, "CCSD(T)": 9.95}], "agreement": {"margin": 0.05, "all methods": {"on_each_member's_sign": {"agree": 3, "disagree": 0}, "on_each_pair's_order": {"agree": 2, "disagree": 0, "too_close_to_tell": 1}}, "PBE0-D3(BJ) against ωB97M-V": {"on_each_member's_sign": {"agree": 3, "disagree": 0}, "on_each_pair's_order": {"agree": 3, "disagree": 0}, "mean_difference": 0.0633, "mean_absolute_difference_as_percent_of_the_mean_size": 0.8, "mean_absolute_difference_in_changes_between_members_as_percent_of_their_mean_size": 12.5}, "r²SCAN-D4 against ωB97M-V": {"on_each_member's_sign": {"agree": 3, "disagree": 0}, "on_each_pair's_order": {"agree": 3, "disagree": 0}, "mean_difference": 0.373, "mean_absolute_difference_as_percent_of_the_mean_size": 4.0, "mean_absolute_difference_in_changes_between_members_as_percent_of_their_mean_size": 20.0}, "B2GP-PLYP-D3(BJ) against ωB97M-V": {"on_each_member's_sign": {"agree": 3, "disagree": 0}, "on_each_pair's_order": {"agree": 2, "disagree": 0, "too_close_to_tell": 1}, "mean_difference": -0.183, "mean_absolute_difference_as_percent_of_the_mean_size": 2.0, "mean_absolute_difference_in_changes_between_members_as_percent_of_their_mean_size": 20.8}, "CCSD(T) against ωB97M-V": {"on_each_member's_sign": {"agree": 3, "disagree": 0}, "on_each_pair's_order": {"agree": 3, "disagree": 0}, "mean_difference": 0.147, "mean_absolute_difference_as_percent_of_the_mean_size": 1.6, "mean_absolute_difference_in_changes_between_members_as_percent_of_their_mean_size": 20.8}}}, {"quantity": "the adiabatic electron affinity, in eV", "methods_and_checks": ["Single points in PySCF, in a triple-zeta basis with diffuse functions (quadruple zeta for CCSD(T)), on ωB97X-D3(BJ) structures, with a shared spin–orbit shift and, unless the value is vertical, zero-point energy. A member may never have been made. Each ion has the lowest form that any start reached. Other isomers weren't searched for, and may lie lower. The check that follows covers only the members that are marked as within it. On 36 measured adiabatic electron affinities of transition metals' compounds (mostly oxides and carbonyls, with only two halides), ωB97M-V is off by a mean of 0.20 eV (9.8%), which passes the limit of 12% that was set beforehand, as do its trends."], "members": [{"member": "MnO", "note": "In the reference determinant of CCSD(T), MnO⁻ is a mixture of spins (⟨S²⟩ is 6.64, against 6.00 for a pure quintet), which makes CCSD(T) and B2GP-PLYP-D3(BJ) less sure.", "ωB97M-V": 1.48, "PBE0-D3(BJ)": 1.17, "r²SCAN-D4": 1.08, "B2GP-PLYP-D3(BJ)": 1.56, "CCSD(T)": 1.37}, {"member": "MnOBr", "note": "In ωB97M-V, MnOBr is a mixture of spins (⟨S²⟩ is 6.79, against 6.00 for a pure quintet), and no energy is corrected for that.", "ωB97M-V": 2.68, "PBE0-D3(BJ)": 2.66, "r²SCAN-D4": 2.8, "B2GP-PLYP-D3(BJ)": 2.89, "CCSD(T)": 2.84}, {"member": "MnOBr2", "note": "CCSD(T) is unsure, since its triples move it by 0.72 eV for this value. In the reference determinant of CCSD(T), MnOBr2 is a mixture of spins (⟨S²⟩ is 4.36, against 3.75 for a pure quartet), which makes CCSD(T) and B2GP-PLYP-D3(BJ) less sure. Its own record has more doubts.", "ωB97M-V": 3.77, "PBE0-D3(BJ)": 3.5, "r²SCAN-D4": 2.97, "B2GP-PLYP-D3(BJ)": 3.93, "CCSD(T)": 3.49}], "agreement": {"margin": 0.05, "all methods": {"on_each_member's_sign": {"agree": 3, "disagree": 0}, "on_each_pair's_order": {"agree": 3, "disagree": 0}}, "PBE0-D3(BJ) against ωB97M-V": {"on_each_member's_sign": {"agree": 3, "disagree": 0}, "on_each_pair's_order": {"agree": 3, "disagree": 0}, "mean_difference": -0.2, "mean_absolute_difference_as_percent_of_the_mean_size": 7.6, "mean_absolute_difference_in_changes_between_members_as_percent_of_their_mean_size": 12.7}, "r²SCAN-D4 against ωB97M-V": {"on_each_member's_sign": {"agree": 3, "disagree": 0}, "on_each_pair's_order": {"agree": 3, "disagree": 0}, "mean_difference": -0.36, "mean_absolute_difference_as_percent_of_the_mean_size": 16.6, "mean_absolute_difference_in_changes_between_members_as_percent_of_their_mean_size": 40.2}, "B2GP-PLYP-D3(BJ) against ωB97M-V": {"on_each_member's_sign": {"agree": 3, "disagree": 0}, "on_each_pair's_order": {"agree": 3, "disagree": 0}, "mean_difference": 0.15, "mean_absolute_difference_as_percent_of_the_mean_size": 5.7, "mean_absolute_difference_in_changes_between_members_as_percent_of_their_mean_size": 5.7}, "CCSD(T) against ωB97M-V": {"on_each_member's_sign": {"agree": 3, "disagree": 0}, "on_each_pair's_order": {"agree": 3, "disagree": 0}, "mean_difference": -0.0767, "mean_absolute_difference_as_percent_of_the_mean_size": 6.9, "mean_absolute_difference_in_changes_between_members_as_percent_of_their_mean_size": 19.2}}}, {"quantity": "the peak of the total cross section for ionisation by electrons, in Å²", "methods_and_checks": ["The binary-encounter-Bethe (BEB) model, on PySCF's Hartree–Fock orbitals with its threshold moved to DFT's ionisation energy, or on G₀W₀'s levels from ωB97X-D3(BJ). Both have core potentials beyond Ne. On 1 measured peak cross section of a transition metal's compound, BEB on Hartree–Fock's levels is off by 0.30 Å² (2.0%), but that is too few to judge."], "members": [{"member": "MnO", "BEB on Hartree–Fock's levels": 5.17, "BEB on G₀W₀'s levels": 6.19}, {"member": "MnOBr", "note": "In ωB97M-V, MnOBr is a mixture of spins (⟨S²⟩ is 6.79, against 6.00 for a pure quintet), and no energy is corrected for that.", "BEB on Hartree–Fock's levels": 8.17, "BEB on G₀W₀'s levels": 9.17}, {"member": "MnOBr2", "note": "In the reference determinant of CCSD(T), MnOBr2 is a mixture of spins (⟨S²⟩ is 4.36, against 3.75 for a pure quartet), which makes CCSD(T) and B2GP-PLYP-D3(BJ) less sure.", "BEB on Hartree–Fock's levels": 11.5, "BEB on G₀W₀'s levels": 12.6}], "agreement": {"BEB on G₀W₀'s levels against BEB on Hartree–Fock's levels": {"on_each_member's_sign": {"agree": 3, "disagree": 0}, "on_each_pair's_order": {"agree": 3, "disagree": 0}, "mean_difference": 1.04, "mean_absolute_difference_as_percent_of_the_mean_size": 12.6, "mean_absolute_difference_in_changes_between_members_as_percent_of_their_mean_size": 1.6}}}, {"quantity": "the mean static electronic polarisability, in Å³", "methods_and_checks": ["ωB97M-V without its VV10 term, in PySCF, with all electrons in x2c-TZVPPall and diffuse functions. The polarisability is the electronic part alone, from the dipole in small static fields. The check that follows covers only the members that are marked as within it. On 16 measured polarisabilities (of hydrides, halides, three metallocenes and OsO4), ωB97M-V is off by a mean of 0.31 Å³ (3.6%), which passes the limit of 6% that was set beforehand, as do its trends."], "members": [{"member": "MnO", "ωB97M-V": 7.15}, {"member": "MnOBr", "note": "In ωB97M-V, MnOBr is a mixture of spins (⟨S²⟩ is 6.79, against 6.00 for a pure quintet), and no energy is corrected for that.", "ωB97M-V": 8.02}, {"member": "MnOBr2", "note": "In the reference determinant of CCSD(T), MnOBr2 is a mixture of spins (⟨S²⟩ is 4.36, against 3.75 for a pure quartet), which makes CCSD(T) and B2GP-PLYP-D3(BJ) less sure.", "ωB97M-V": 12.0}]}]}